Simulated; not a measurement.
{"guest": "Ge", "face": "CoSi(100)", "about": "Ge in place of Si, from the face inwards. That bears on whether it gathers at the face of a growing film of CoSi, or is buried in it. The face was cut from the crystal with a = 4.42 Å, with Co and Si outermost. In r²SCAN+rVV10 a thinner clean slab has a lower magnetic state, which isn't used.", "method": "Plane-wave PAW DFT in VASP 6.6.1, with its usual datasets at 450 eV. rev-vdW-DF2 made the structures, from the proposals of the learned potential PET-MAD. RPBE, BEEF-vdW and r²SCAN+rVV10 are single points on those, with all lengths scaled to each one's own lattice. The face is an ideal one, in a small cell with no other defect, and energies are electronic unless they say otherwise. The slab is Co40Si40, 9.7 Å thick with its lowest 24 atoms held, in a cell of 0.78 nm² by 23.3 Å. Its k-mesh is 3×3 for structures and 4×4 shifted for energies, which are extrapolated from a Gaussian smearing of 0.2 eV, and have a dipole correction. The slab's runs have no spin, and each state was tested for a magnet from one start in rev-vdW-DF2. Against rev-vdW-DF2's, lengths are +0.9% in RPBE, +0.3% in BEEF-vdW, -0.9% in r²SCAN+rVV10. The guest is counted from solid Ge, and the atom that it replaces from solid Si, which needn't be in equilibrium with this compound.", "search": "One Si atom was replaced in each of 4 of its planes. At each site, PET-MAD relaxed 32 starts up to 1.5 Å off the site, and DFT the lowest one or two that stayed within 2.4 Å of it and left the other atoms on theirs. Any structure in which whole planes of the film had slid was set aside, even if lower, since these values are for the unfaulted film. The guest may be lower between the atoms, on top of the face, or where a neighbour has filled the site, none of which is sought here, and nor is any barrier.", "known_errors": ["Our check against measurements, mostly quoted ones, had only lone atoms in pure metals, with no halogen and only two on a lattice site. It added the interstitials' zero-point energies. For the deepest H's energy against the enthalpy of solution in the bulk, in 14 cases (H), rev-vdW-DF2 was off by a mean 0.11 eV (24% of their mean size), and by 21% in the changes between them, which met our mark. The first figure is 42% in RPBE, 52% in BEEF-vdW and 23% in r²SCAN+rVV10. For the face's state against the deepest, beside the enthalpy of segregation, in 15 cases (C, S, Si and H), rev-vdW-DF2 was off by a mean 0.29 eV (23% of their mean size), and by 56% in the changes between them, which missed our mark. The first figure is 25% in RPBE, 25% in BEEF-vdW and 30% in r²SCAN+rVV10. Those on a lattice site were off by 0.70 eV (50%) and 0.75 eV (79%), against measurements that we had marked beforehand as weak.", "In random samples, the differences between a case's states and tops moved by a mean 0.01 eV (1% of their mean size) and at most 0.10 eV, in 174 cases, with two more k-points each way in rev-vdW-DF2. Lone atoms' formation energies then moved by a mean 0.01 eV (1% of their mean size) and at most 0.14 eV, in 171 cases. The Bader charges' grid wasn't tested.", "Our DFT code, a second code with its own datasets, differed on the energies between states and tops by a mean 0.02 eV (1% of their mean size) and at most 0.14 eV, in 122 cases, and in r²SCAN+rVV10 by a mean 0.02 eV (1% of their mean size) and at most 0.15 eV, in 122 cases. It didn't repeat the formation energies.", "On lattice sites, a larger slab moved those differences in rev-vdW-DF2 by a mean 0.11 eV (13% of their mean size) and at most 0.53 eV, in 18 cases, and the formation energies by a mean 0.09 eV (5% of their mean size) and at most 0.59 eV, in 20 cases.", "Between the atoms, a larger slab moved those differences in rev-vdW-DF2 by a mean 0.08 eV (4% of their mean size) and at most 0.37 eV, in 9 cases, and the formation energies by a mean 0.05 eV (4% of their mean size) and at most 0.20 eV, in 9 cases.", "With three times the starts, on the same potential, 1 of 119 states and 1 of 15 tops were new or over 0.05 eV lower."], "sites": [{"site_under_the_outermost_atoms_Å": 0.0, "the_guest_lies": "in the site", "formation_energy_eV": {"rev-vdW-DF2": 0.19, "RPBE": 0.23, "BEEF-vdW": 0.19, "r²SCAN+rVV10": 0.28, "range": "0.09 eV, 40% of their mean size", "signs": "agree"}, "energy_over_that_at_4.4_Å_eV": {"rev-vdW-DF2": -0.77, "RPBE": -0.79, "BEEF-vdW": -0.85, "r²SCAN+rVV10": -0.76, "range": "0.09 eV, 11% of their mean size", "signs": "agree"}, "in_rev-vdW-DF2": {"move_off_the_site_Å": 0.22, "height_over_the_clean_face's_outermost_atoms_Å": 0.22, "nearest_neighbours_Å": {"Co": [2.39, 2.4, 2.41, 2.54, 2.54], "Si": [2.75, 2.81, 2.82]}, "bader_charge_e": 0.09, "largest_move_of_a_film_atom_Å": 0.04, "it_and_its_neighbours_Å": "Ge 0.00 0.00 0.22; Co -0.78 -2.25 -0.05; Co -0.78 2.25 -0.05; Co -2.15 -0.01 -0.86; Co 0.12 -0.93 -2.14; Co 2.30 0.00 -0.87; Si 1.45 2.17 -0.66; Si -0.75 1.31 -2.15; Si 1.45 -2.26 -0.66"}}, {"site_under_the_outermost_atoms_Å": 0.6, "the_guest_lies": "in the site", "formation_energy_eV": {"rev-vdW-DF2": 0.51, "RPBE": 0.56, "BEEF-vdW": 0.56, "r²SCAN+rVV10": 0.6, "range": "0.09 eV, 16% of their mean size", "signs": "agree"}, "energy_over_that_at_4.4_Å_eV": {"rev-vdW-DF2": -0.45, "RPBE": -0.47, "BEEF-vdW": -0.48, "r²SCAN+rVV10": -0.45, "range": "0.03 eV, 6% of their mean size", "signs": "agree"}, "in_rev-vdW-DF2": {"move_off_the_site_Å": 0.26, "height_over_the_clean_face's_outermost_atoms_Å": -0.38, "nearest_neighbours_Å": {"Co": [2.28, 2.31, 2.4, 2.45, 2.58], "Si": [2.67, 2.73]}, "bader_charge_e": 0.18, "largest_move_of_a_film_atom_Å": 0.08, "it_and_its_neighbours_Å": "Ge 0.00 0.00 -0.38; Co 2.26 0.04 -0.04; Co -2.28 0.03 -0.05; Co 0.83 -2.20 -0.85; Co 0.82 2.26 -0.85; Co -1.34 1.31 -2.15; Si -1.47 -2.19 0.01; Si -1.47 2.26 0.01"}}, {"site_under_the_outermost_atoms_Å": 3.0, "the_guest_lies": "in the site", "formation_energy_eV": {"rev-vdW-DF2": 0.93, "RPBE": 1.0, "BEEF-vdW": 1.02, "r²SCAN+rVV10": 1.02, "range": "0.09 eV, 9% of their mean size", "signs": "agree"}, "energy_over_that_at_4.4_Å_eV": {"rev-vdW-DF2": -0.03, "RPBE": -0.03, "BEEF-vdW": -0.02, "r²SCAN+rVV10": -0.03, "range": "0.01 eV, of values near zero", "signs": "too near zero to tell"}, "in_rev-vdW-DF2": {"move_off_the_site_Å": 0.03, "height_over_the_clean_face's_outermost_atoms_Å": -2.95, "nearest_neighbours_Å": {"Co": [2.34, 2.34, 2.37, 2.38, 2.44, 2.45, 2.49], "Si": [2.73, 2.76, 2.77, 2.77, 2.78]}, "bader_charge_e": 0.19, "largest_move_of_a_film_atom_Å": 0.07, "it_and_its_neighbours_Å": "Ge 0.00 0.00 -2.95; Co -2.19 -0.02 -2.13; Co 0.00 0.92 -0.80; Co 1.35 -1.34 -4.35; Co -0.90 2.20 -3.04; Co 2.30 -0.02 -2.14; Co -0.90 -2.28 -3.05; Co 0.06 0.89 -5.27; Si 1.40 -2.21 -2.16; Si 1.39 2.24 -2.15; Si -2.22 0.84 -4.38; Si -0.82 -1.39 -5.21; Si 2.22 0.83 -4.39"}}, {"site_under_the_outermost_atoms_Å": 4.4, "the_guest_lies": "in the site", "formation_energy_eV": {"rev-vdW-DF2": 0.96, "RPBE": 1.02, "BEEF-vdW": 1.04, "r²SCAN+rVV10": 1.04, "range": "0.08 eV, 8% of their mean size", "signs": "agree"}, "in_rev-vdW-DF2": {"move_off_the_site_Å": 0.01, "height_over_the_clean_face's_outermost_atoms_Å": -4.38, "nearest_neighbours_Å": {"Co": [2.35, 2.35, 2.36, 2.36, 2.43, 2.45, 2.46], "Si": [2.75, 2.75, 2.76, 2.77, 2.77, 2.77]}, "bader_charge_e": 0.2, "largest_move_of_a_film_atom_Å": 0.05, "it_and_its_neighbours_Å": "Ge 0.00 0.00 -4.38; Co 1.35 1.36 -3.02; Co -2.18 0.05 -5.26; Co 0.06 -0.89 -6.57; Co -0.89 -2.19 -4.33; Co 0.07 -0.86 -2.11; Co -0.88 2.29 -4.33; Co 2.29 0.06 -5.26; Si 1.40 -2.22 -5.20; Si 1.41 2.22 -5.19; Si -2.21 -0.84 -2.96; Si -0.83 1.40 -6.62; Si -0.81 1.41 -2.14; Si 2.23 -0.83 -2.95"}}], "doubts": ["Some of these results are doubtful; see the notes after them."], "notes_on_the_results": {"doubts": ["The clean slab may be a magnet, as its test with spin gave no usable energy."]}, "run_times": ["rev-vdW-DF2 single points on a crystal at several volumes in VASP, 3 runs (2 to 8 atoms): 395 to 756 s each on 16 vCPUs (AMD EPYC).", "RPBE single points on a crystal at several volumes in VASP, 3 runs (2 to 8 atoms): 23 to 93 s each on 16 vCPUs (AMD EPYC).", "BEEF-vdW single points on a crystal at several volumes in VASP, 3 runs (2 to 8 atoms): 395 to 598 s each on 16 vCPUs (AMD EPYC).", "r²SCAN+rVV10 single points on a crystal at several volumes in VASP, 3 runs (2 to 8 atoms): 207 to 367 s each on 16 vCPUs (AMD EPYC).", "a search with the learned potential PET-MAD, 5 runs (80 atoms): 68 to 114 s each on 16 vCPUs (AMD EPYC).", "rev-vdW-DF2 relaxation of a slab in VASP, with the learned potential PET-MAD choosing the steps, 6 runs (80 atoms): 729 to 1,250 s each on 16 vCPUs (AMD EPYC).", "rev-vdW-DF2 single point on a slab in VASP, with Bader's charges by critic2, 5 runs (80 atoms): 793 to 1,351 s each on 16 vCPUs (AMD EPYC, Intel Xeon).", "RPBE, BEEF-vdW and r²SCAN+rVV10 single points on a slab in VASP, 5 runs (80 atoms): 2,099 to 3,710 s each on 16 vCPUs (AMD EPYC).", "rev-vdW-DF2 test for spin in VASP, 5 runs (80 atoms): 3,521 to 11,388 s each on 16 vCPUs (AMD EPYC, Intel Xeon)."]}